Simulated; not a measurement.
{"formula": "NiGe(BO3)2", "space_group": "R-3", "property": "magnetic ordering temperature, exchange couplings and magnons", "method": {"name": "r²SCAN+U (U = 2.4 eV on Ni) fit to collinear orders' energies, with a classical Monte Carlo", "program": "The DFT code and UppASD 6.0.2", "known_error": "On oxides and fluorides with a U it was mostly too low, and came within a quarter of the measured ordering temperature for 7 of 9 in our first test but only 1 of 11 in a second, where it gave 0.1 to 2 times the measured one, and it was far too high for a ferromagnetic iodide."}, "notes": ["These values belong to the calculated collinear order, which may well not be the real one, and another order would have others.", "The couplings are from the energies of collinear orders, with the relaxed crystal held. 20 runs were made, in cells of up to 40 atoms. The k-meshes have 30 to 75 points.", "The model leaves out anisotropy, which can hold a collinear order against a small gain.", "The Curie–Weiss temperature is much rougher than an ordering temperature, and can have the wrong sign where couplings compete.", "A coupling's neighbours are the number of such pairs that an atom of its first site has, on average.", "With the same couplings, quantum spins S would have mean-field and Curie–Weiss temperatures (S + 1)/S times as large as these classical ones.", "With a U the couplings and magnons may still be too strong. Classical spins order too low, which can hide that in the temperature.", "The remaining notes are on the crystal's structure and ground state.", "In our tests on oxides of divalent Mn or Ni, the gap in r²SCAN with a U was mostly too narrow, by up to 1.8 eV.", "r²SCAN+U can choose the wrong magnetic order, or give one to a crystal that really has none."], "caution": "Some of these results are doubtful; see the notes after them.", "structure": {"cell": {"a": 4.568, "c": 14.249}, "sites": [["Ni", "3a", 0, 0, 0], ["Ge", "3b", 0, 0, 0.5], ["B", "6c", 0, 0, 0.2433], ["O", "18f", 0.0209, 0.3111, 0.2447]], "relaxed_in": "r²SCAN+U (U = 2.4 eV on Ni)", "starting_structure": "a calculated one from the Open Quantum Materials Database"}, "values": {"curie_temperature_K": null, "mean_field_temperature_K": null, "curie_weiss_temperature_K": 1.8, "model_keeps_the_order": false, "magnon_bandwidth_meV": null, "mean_spins_with_what_they_induce_μB": {"Ni": 2.0}, "chief_couplings": [{"pair": "Ni–Ni", "distance_Å": 4.57, "neighbours": 6, "J_meV": 0.12}, {"pair": "Ni–Ni", "distance_Å": 5.43, "neighbours": 6, "J_meV": 0.0}, {"pair": "Ni–Ni", "distance_Å": 7.1, "neighbours": 6, "J_meV": -0.01}, {"pair": "Ni–Ni", "distance_Å": 7.91, "neighbours": 6, "J_meV": -0.03}, {"pair": "Ni–Ni", "distance_Å": 8.44, "neighbours": 12, "J_meV": 0.0}, {"pair": "Ni–Ni", "distance_Å": 9.14, "neighbours": 6, "J_meV": 0.0}]}, "ground_state": {"method": "r²SCAN+U", "program": "dft", "energy_above_hull_meV_per_atom": 0, "magnetic_order": "ferromagnetic", "kind_of_order_is_decided_in_this_method": false}, "notes_on_the_results": {"notes": ["They are fitted to E = −Σ J e·e over pairs of unit vectors, so a positive J favours parallel spins. There are 7 couplings, out to 9.1 Å, which take in those of longer bonds. The fit misses the energies by 0.00 meV per spin, where those energies span 0.43 meV per spin.", "All of one atom's couplings add up to: Ni +0.46 meV.", "Cooled in UppASD, the model ends in another collinear order, 0.04 meV per spin below this order. That gain is 16.3% of the cooled state's energy. In that state the Ni–Ni pairs at 7.10 Å that are parallel in this order have a mean cosine of −1.00, and the Ni–Ni pairs at 8.44 Å that are parallel in this order have a mean cosine of −1.00.", "In a classical Monte Carlo (UppASD) the cooled state orders at 1.1 K, against 2.1 K in mean field. Since that state isn't the collinear order that was calculated, neither of its temperatures is given as a value. The order's stiffness depends on distant couplings, which stand in for all longer ones, so the Monte Carlo's figure is rough.", "The remaining notes are on the crystal's structure and ground state.", "The magnetic order is undecided, since the lowest states are too close to rank with confidence.", "The gap depends on the order: in r²SCAN+U and on the same k-points, another state, with opposed spins and no net moment, has a gap that is 0.15 eV wider."]}, "run_times": {"this_property": ["r²SCAN+U single point, 2 runs (20 atoms, 50 k-points, spin-polarised): 8 to 11 s each on 4 vCPUs (AMD EPYC).", "r²SCAN+U single point, 18 runs (spin-polarised): from 7 s (20 atoms, 60 k-points) to 19 s (40 atoms, 36 k-points) on 16 vCPUs (AMD EPYC), summing to 3.9 min.", "UppASD, classical Heisenberg Monte Carlo temperature scan with the model's ground state (1 spin and 21 couplings per cell, supercells of some thousands of spins): 26 s on 16 vCPUs (AMD EPYC).", "Together these used 71 vCPU-minutes."]}}